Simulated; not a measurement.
{"formula": "KZnBe3F9", "space_group": "P-6c2", "property": "band gap under pressure", "method": {"name": "r²SCAN, from cells of slightly less and more volume with the shape and atoms relaxed, at 0 K", "program": "dft", "known_error": "In our tests of r²SCAN on nine mostly stiff crystals without moments, the gap's dE/d ln V was on average 1.0 eV from the measured one and its dE/dP 7 meV per GPa, though a soft crystal's error per GPa can be many times that."}, "notes": ["The remaining notes are on the crystal's structure and ground state.", "The gap of a halide in r²SCAN is typically 25 to 35% too narrow, by our tests."], "caution": "Some of these results are doubtful; see the notes after them.", "values": {"gap_slope_with_pressure_meV_per_GPa": 17.4, "gap_slope_with_log_volume_eV": -0.93, "least_direct_gap_slope_with_log_volume_eV": -0.92, "hydrostatic_bulk_modulus_GPa": 53.3}, "structure": {"cell": {"a": 6.566, "c": 9.635}, "sites": [["K", "2a", 0, 0, 0], ["Zn", "2c", "1/3", "2/3", 0], ["Be", "6k", 0.4475, 0.0555, 0.25], ["F", "6k", 0.4237, 0.2833, 0.25], ["F", "12l", 0.0822, 0.4094, 0.1182]], "relaxed_in": "r²SCAN", "starting_structure": "a measured one from the Crystallography Open Database"}, "ground_state": {"method": "r²SCAN", "program": "dft", "energy_above_hull_meV_per_atom": 0, "band_gap_eV": 7.02, "magnetic_order": "none"}, "notes_on_the_results": {"notes": ["With 2% less and more volume (steps of 0.02 in ln V), and the shape and atoms relaxed, the pressure changes by +1.12 and −1.01 GPa, which is a bulk modulus of 53.3 GPa. Each 1% of volume changes a by 0.36% and c by 0.29%.", "The r²SCAN gap changes by +18 meV when squeezed and by −20 meV when stretched, so dE/d ln V is −0.93 eV and dE/dP is 17.4 meV per GPa.", "The least direct gap changes by +18 meV when squeezed and by −19 meV when stretched, so its dE/d ln V is −0.92 eV and its dE/dP is 17.4 meV per GPa.", "A slope of under 1 eV in the volume is within the method's error, so even its sign is unsure."]}, "run_times": {"this_property": ["r²SCAN relaxation in a fixed cell, 5 runs (28 atoms, 144 k-points): from 13 s (1 step) to 25 s (4 steps) on 16 vCPUs (AMD EPYC), summing to 1.7 min.", "r²SCAN single point with band energies, 3 runs (28 atoms, 48 k-points, bands at 35 k-points): 16 to 18 s each on 16 vCPUs (AMD EPYC), summing to 50 s.", "Together these used 40 vCPU-minutes."]}}